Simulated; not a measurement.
{"material": "amorphous B₆₆H₃₄ at 1.306 g/cm³", "family": "covalent amorphous films", "design": {"base": "B", "second": "H", "second_percent": 34, "third": null, "third_percent": 0, "fourth": null, "fourth_percent": 0, "packing": 65}, "nominal_atomic_percent": {"B": 66.0, "H": 34.0}, "method": "One cell of this glass, which learned potentials quenched from the melt and DFT then relaxed. One cell's values scatter about the glass's. Springs hindered gas molecules from forming while it was hot, and where there is Si they also hinder any O from bonding to C or H. The density is an input. So fast a quench leaves far more dangling bonds than a real film has, and the composition may really crystallise or unmix. VASP then calculated the cells in r²SCAN+rVV10 at one k-point, without spin. A cell counts as relaxed if no force is over 0.15 eV/Å. A learned potential proposes how the ions follow a strain or a field, and directions in which it slides are pinned. That can leave one cell's modulus a fifth too high. The moduli are Voigt's averages, an upper bound. Neighbours are counted within 0.4 Å of the sum of their covalent radii but not across four-membered rings, and their means are over the atoms other than hydrogen. The mean bond length averages each kind of bond's median, and leaves out bonds to hydrogen. The formation energy is from the elements' crystals and molecules, whose runs had their own cutoff and k-meshes, with no correction. The electrons' responses are plain r²SCAN's. The spectrum is of independent electrons on a finer mesh, with the empty bands raised by HSE06's shift. The index is at 633 nm, from ε∞ in a finite field, with that spectrum's dispersion. A defect's absorption can pull a cell's index below √ε∞.", "check_against_measurements": {"summary": "Against measurements on deposited films, at their measured densities, this method's mean error, and its root-mean-square error in a change, were: Young's modulus 15% high and 31% (9 cases, and 4 with no value); index 31% high and 76% (10 cases, and 7 with no value); dielectric constant κ 4% low and 23% (13 cases, and 1 with no value). Over amorphous materials of all sorts, they were 1% high and 2% for 50 bond lengths, and 1% high and 13% for 53 coordination numbers. The index did no better than predicting no change. No formation energy or thermal conductivity was compared.", "properties": {"Young's modulus": {"bar": "missed, with an error in a change of 31%, against a bar of 22% and 143% for predicting no change", "least_change_taken_as_resolved": "37%"}, "dielectric constant κ": {"bar": "missed, with an error in a change of 23%, against a bar of 15% and 40% for predicting no change", "least_change_taken_as_resolved": "27%"}, "mean bond length": {"bar": "missed, with an error in a change of 2.7% among films, against a bar of 2% and 22% for predicting no change", "least_change_taken_as_resolved": "4%"}, "mean coordination number": {"bar": "missed, with an error in a change of 13% (15% among films), against a bar of 10% and 69% for predicting no change", "least_change_taken_as_resolved": "17%"}}, "failed": {"refractive index": "an error in a change of 76%, against a bar of 3.5% and 18% for predicting no change"}}, "atoms_in_the_cell": {"B": 87, "H": 45}, "density_g_per_cm3": 1.306, "youngs_modulus_gpa": 54.518, "mean_coordination": 6.092, "mean_bond_length_angstrom": 1.806, "formation_energy_ev_per_atom": 0.039, "pressure_gpa": -3.895, "static_dielectric_constant": 7.515, "refractive_index": 2.19, "bulk_modulus_gpa": 22.515, "shear_modulus_gpa": 24.862, "electronic_dielectric_constant": 5.493, "hse06_gap_between_levels_at_gamma_ev": 0.842, "failures": [], "structure_from_the_learned_potential": {"cubic_cell_side_angstrom": 10.782, "positions_angstrom": {"B": [[6.553, 7.095, 3.502], [0.598, 5.065, 9.751], [2.785, 0.318, 8.382], [6.687, 10.747, 8.203], [0.118, 2.277, 0.865], [1.874, 10.617, 5.484], [7.57, 1.458, 7.59], [9.188, 1.557, 1.415], [7.412, 6.058, 4.593], [4.908, 2.335, 8.029], [8.863, 1.165, 6.56], [8.55, 0.294, 5.083], [5.543, 10.56, 9.699], [0.029, 9.903, 7.538], [1.078, 1.424, 5.977], [4.924, 7.289, 4.18], [4.09, 9.873, 10.641], [6.725, 5.287, 3.024], [8.136, 4.959, 5.718], [9.712, 0.86, 3.904], [8.283, 1.328, 9.319], [10.072, 0.963, 10.764], [7.691, 2.94, 8.579], [7.999, 3.375, 4.955], [2.245, 1.256, 9.795], [5.128, 4.5, 3.334], [4.842, 0.699, 0.281], [8.959, 4.124, 8.389], [10.757, 2.044, 4.626], [6.244, 1.646, 0.764], [1.063, 9.116, 10.103], [1.352, 9.289, 6.5], [1.06, 4.478, 8.106], [0.277, 5.406, 6.811], [0.627, 0.323, 4.237], [8.798, 9.156, 9.968], [7.483, 10.407, 9.875], [10.353, 3.806, 7.245], [6.409, 5.568, 6.067], [3.549, 1.894, 8.802], [2.498, 10.171, 9.858], [9.613, 4.874, 9.892], [9.019, 2.031, 5.047], [5.111, 4.49, 5.181], [5.181, 6.189, 2.809], [3.994, 9.818, 8.875], [10.533, 0.864, 7.361], [3.641, 2.017, 10.609], [9.481, 7.642, 9.158], [10.269, 2.345, 6.31], [5.149, 1.736, 9.708], [8.756, 5.976, 8.47], [9.915, 9.93, 4.61], [6.698, 3.805, 5.944], [10.564, 3.597, 9.009], [6.506, 3.659, 4.072], [6.323, 7.233, 5.246], [10.295, 9.988, 10.581], [8.773, 7.54, 0.049], [10.472, 8.956, 6.143], [10.105, 6.719, 7.548], [7.812, 1.045, 0.22], [10.275, 6.611, 10.352], [6.494, 10.707, 0.587], [9.283, 5.198, 6.973], [1.045, 6.239, 8.22], [9.6, 10.411, 6.354], [9.365, 8.948, 0.901], [1.547, 0.109, 7.178], [4.816, 6.311, 5.643], [4.759, 0.564, 8.267], [6.018, 3.236, 9.036], [3.083, 0.454, 0.458], [0.586, 2.038, 9.945], [10.396, 9.189, 9.009], [0.428, 7.609, 9.255], [0.354, 8.939, 0.985], [6.429, 2.818, 7.333], [5.897, 1.148, 7.07], [8.255, 4.716, 3.956], [0.522, 3.677, 10.634], [10.221, 7.404, 1.138], [7.212, 2.571, 10.266], [4.148, 5.689, 4.159], [10.083, 1.319, 9.001], [0.839, 9.342, 4.825], [0.975, 7.492, 0.191]], "H": [[0.473, 2.909, 3.983], [9.191, 4.765, 3.23], [4.293, 8.288, 4.069], [8.769, 2.568, 1.864], [2.582, 0.379, 1.536], [1.981, 6.912, 0.468], [4.162, 6.534, 6.607], [0.945, 9.411, 1.902], [5.686, 0.777, 5.961], [9.999, 7.731, 6.498], [10.53, 3.552, 0.961], [9.433, 0.773, 2.553], [8.699, 9.39, 1.782], [2.085, 8.432, 6.863], [5.573, 4.267, 9.43], [6.765, 8.093, 5.94], [7.323, 5.133, 2.004], [1.934, 2.253, 6.082], [2.116, 3.936, 7.998], [4.823, 6.428, 1.703], [7.756, 6.964, 0.261], [1.2, 8.572, 4.003], [4.158, 8.839, 8.217], [6.517, 9.871, 1.423], [6.912, 9.722, 7.633], [6.404, 2.598, 3.525], [6.438, 5.811, 7.232], [4.329, 8.935, 0.548], [7.612, 6.241, 8.619], [2.972, 5.532, 4.107], [2.992, 10.73, 5.098], [6.029, 2.372, 1.666], [2.144, 6.629, 7.978], [10.151, 6.773, 2.146], [3.623, 3.05, 0.416], [9.37, 9.143, 3.903], [7.471, 10.64, 4.87], [0.901, 2.075, 1.733], [7.537, 3.497, 0.156], [1.223, 0.395, 3.206], [7.193, 7.846, 2.841], [8.967, 4.686, 0.085], [4.555, 3.725, 2.642], [4.378, 3.742, 5.761], [0.757, 5.602, 5.743]]}}, "structure_relaxed_by_dft": {"cubic_cell_side_angstrom": 10.782, "positions_angstrom": {"B": [[6.51, 7.135, 3.583], [0.604, 4.988, 9.822], [2.78, 0.332, 8.345], [6.578, 10.674, 8.135], [0.048, 2.204, 0.886], [1.891, 10.631, 5.439], [7.593, 1.38, 7.632], [9.137, 1.502, 1.311], [7.403, 6.095, 4.627], [4.911, 2.354, 8.035], [8.876, 1.132, 6.55], [8.557, 0.275, 5.068], [5.539, 10.548, 9.656], [0.018, 9.885, 7.461], [1.108, 1.451, 5.944], [4.908, 7.353, 4.314], [4.071, 9.829, 10.579], [6.66, 5.349, 3.037], [8.13, 4.989, 5.738], [9.722, 0.835, 3.889], [8.339, 1.348, 9.398], [10.032, 0.95, 10.634], [7.732, 2.889, 8.616], [8.008, 3.385, 4.933], [2.238, 1.259, 9.778], [5.096, 4.559, 3.473], [4.809, 0.674, 0.235], [9.003, 4.069, 8.421], [10.748, 2.034, 4.613], [6.178, 1.628, 0.723], [1.052, 9.126, 10.017], [1.377, 9.29, 6.453], [1.093, 4.475, 8.13], [0.273, 5.361, 6.81], [0.648, 0.336, 4.185], [8.778, 9.137, 9.906], [7.479, 10.4, 9.804], [10.408, 3.751, 7.262], [6.393, 5.565, 6.166], [3.534, 1.962, 8.805], [2.459, 10.178, 9.813], [9.634, 4.833, 9.908], [9.006, 2.02, 5.045], [5.062, 4.556, 5.311], [5.122, 6.245, 2.926], [3.94, 9.815, 8.822], [10.548, 0.881, 7.372], [3.615, 2.008, 10.627], [9.47, 7.62, 9.079], [10.289, 2.302, 6.294], [5.14, 1.806, 9.733], [8.741, 5.889, 8.517], [9.923, 9.892, 4.526], [6.717, 3.822, 5.981], [10.636, 3.556, 9.024], [6.543, 3.741, 4.056], [6.342, 7.253, 5.329], [10.278, 9.976, 10.512], [8.765, 7.505, 10.767], [10.513, 8.979, 6.038], [10.153, 6.723, 7.546], [7.767, 1.027, 0.224], [10.294, 6.543, 10.251], [6.437, 10.672, 0.536], [9.311, 5.123, 6.96], [1.111, 6.244, 8.191], [9.566, 10.375, 6.348], [9.381, 8.908, 0.826], [1.548, 0.135, 7.12], [4.846, 6.352, 5.778], [4.778, 0.58, 8.296], [6.058, 3.233, 9.053], [3.066, 0.423, 0.421], [0.636, 2.045, 9.962], [10.373, 9.202, 8.939], [0.371, 7.627, 9.104], [0.351, 8.913, 0.888], [6.482, 2.819, 7.342], [5.913, 1.153, 7.068], [8.247, 4.761, 3.971], [0.537, 3.623, 10.721], [10.237, 7.357, 1.032], [7.213, 2.594, 10.305], [4.124, 5.747, 4.3], [10.162, 1.392, 8.966], [0.868, 9.378, 4.764], [1.005, 7.489, 0.069]], "H": [[0.419, 2.919, 3.957], [9.154, 4.901, 3.215], [4.274, 8.356, 4.227], [8.792, 2.535, 1.803], [2.609, 0.307, 1.51], [2.007, 6.916, 0.341], [4.209, 6.669, 6.732], [0.974, 9.294, 1.826], [5.689, 0.807, 5.951], [10.044, 7.719, 6.482], [10.643, 3.524, 1.081], [9.405, 0.76, 2.584], [8.716, 9.326, 1.72], [2.095, 8.413, 6.801], [5.642, 4.283, 9.434], [6.8, 8.099, 6.032], [7.171, 5.232, 1.966], [1.965, 2.278, 6.039], [2.165, 3.979, 8.0], [4.722, 6.509, 1.837], [7.755, 6.932, 0.215], [1.248, 8.585, 3.967], [4.13, 8.863, 8.138], [6.419, 9.814, 1.35], [6.693, 9.64, 7.554], [6.546, 2.672, 3.5], [6.438, 5.765, 7.342], [4.283, 8.914, 0.521], [7.615, 6.167, 8.749], [2.941, 5.626, 4.251], [3.019, 10.741, 5.079], [5.89, 2.371, 1.597], [2.243, 6.602, 8.081], [10.202, 6.739, 2.048], [3.572, 2.989, 0.514], [9.389, 9.119, 3.789], [7.495, 10.586, 4.82], [0.813, 1.905, 1.744], [7.494, 3.502, 0.23], [1.215, 0.416, 3.14], [7.135, 7.89, 2.904], [9.048, 4.61, 0.133], [4.501, 3.771, 2.801], [4.314, 3.818, 5.881], [0.824, 5.606, 5.782]]}}, "run_times": ["melt and quenches on learned NEPs in LAMMPS, and an anneal on PET-MAD-S 1.6, 6 runs (130 to 132 atoms): 7,586 to 12,873 s each on 4 vCPUs (AMD EPYC).", "r²SCAN+rVV10 relaxation in VASP, 4 runs (130 to 132 atoms): 491 to 1,423 s each on 16 vCPUs (AMD EPYC, Intel Xeon).", "r²SCAN response to a field in VASP, 3 runs (130 to 132 atoms): 915 to 1,431 s each on 16 vCPUs (AMD EPYC).", "r²SCAN response to a field in VASP (again, by damped steps, as the Born charges had missed their sum rule), 3 runs (130 to 132 atoms): 2,163 to 4,409 s each on 16 vCPUs (AMD EPYC).", "r²SCAN+rVV10 force constants in VASP, with no result: 401 s on 16 vCPUs (AMD EPYC).", "r²SCAN+rVV10 elastic constants in VASP, with no result: 298 s on 16 vCPUs (Intel Xeon).", "HSE06 levels in VASP, 3 runs (130 to 132 atoms): 72 to 78 s each on 16 vCPUs (AMD EPYC, Intel Xeon).", "r²SCAN optical spectrum in VASP, 3 runs (130 to 132 atoms): 284 to 379 s each on 16 vCPUs (AMD EPYC).", "r²SCAN+rVV10 force constants in VASP, 2 runs (132 atoms): 1,042 to 1,216 s each on 16 vCPUs (AMD EPYC).", "r²SCAN+rVV10 elastic constants in VASP, 3 runs (130 to 132 atoms): 688 to 1,419 s each on 16 vCPUs (AMD EPYC, Intel Xeon)."]}